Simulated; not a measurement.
{"formula": "GdYPt2Ga4", "space_group": "Amm2", "property": "electric field gradients and quadrupole couplings", "method": {"name": "r²SCAN", "program": "dft", "known_error": "These runs use the DFT code's usual PAW data, as the ground state did."}, "notes": ["The gradients are for atoms at rest. Vzz is the tensor's principal value of largest size. A coupling is the size of eQVzz/h, for the isotope's tabulated quadrupole moment Q (Stone, IAEA, INDC(NDS)-0833, 2021). A site's number counts its element's sites in the structure's order.", "Spin–orbit coupling is left out, which can move the gradients at and beside Gd and Pt. In our tests it moved some heavy elements' by next to nothing, and Bi's in Bi₂Se₃ by over half.", "The gradient at Gd is less sure than the known error says: in our tests on three metals, Gd's was 0.4 to 1.6 times the measured one.", "The gradients are those of the magnetic state, whose order, uneven filling of the orbitals or slight distortion can give a site a gradient or an asymmetry that the structure's symmetry forbids. Where it makes a site's atoms differ, the largest is given. An NQR line leaves out the hyperfine field of that order, which would split it.", "The remaining notes are on the crystal's structure and ground state.", "r²SCAN can choose the wrong magnetic order in a metal."], "caution": "Some of these results are doubtful; see the notes after them.", "values": {"sites": {"Gd": {"Vzz_1e21_V_per_m2": -11.2, "asymmetry": 0.98, "isotope": "155Gd", "quadrupole_coupling_size_MHz": 343, "highest_NQR_line_MHz": 197}, "Y": {"Vzz_1e21_V_per_m2": -5.41, "asymmetry": 0.93}, "Pt1": {"Vzz_1e21_V_per_m2": 12.9, "asymmetry": 0.24, "Vzz_axis": "along a"}, "Pt2": {"Vzz_1e21_V_per_m2": 12.5, "asymmetry": 0.22, "Vzz_axis": "along a"}, "Ga1": {"Vzz_1e21_V_per_m2": 3.99, "asymmetry": 0.05, "isotope": "69Ga", "quadrupole_coupling_size_MHz": 16.5, "highest_NQR_line_MHz": 8.24}, "Ga2": {"Vzz_1e21_V_per_m2": 4.22, "asymmetry": 0.1, "isotope": "69Ga", "quadrupole_coupling_size_MHz": 17.4, "highest_NQR_line_MHz": 8.74}}}, "structure": {"cell": {"a": 6.629, "b": 4.377, "c": 10.184}, "sites": [["Gd", "2a", 0, 0, 0], ["Y", "2b", 0.5, 0, 0.1713], ["Pt", "2a", 0, 0, 0.288], ["Pt", "2b", 0.5, 0, 0.8826], ["Ga", "4c", 0.197, 0, 0.716], ["Ga", "4c", 0.3041, 0, 0.4542]], "relaxed_in": "r²SCAN", "starting_structure": "a calculated one from the Open Quantum Materials Database"}, "ground_state": {"method": "r²SCAN", "program": "dft", "energy_above_hull_meV_per_atom": 1, "magnetic_order": "antiferromagnetic", "kind_of_order_is_decided_in_this_method": false}, "notes_on_the_results": {"notes": ["By Löwdin's projections in the DFT code, Pt1's d orbitals hold 8.92 electrons, and dxy + dx²−y² − (dxz + dyz)/2 − dz² is +0.03, with z along the axis of Vzz; Pt2's d orbitals hold 8.93 electrons, and dxy + dx²−y² − (dxz + dyz)/2 − dz² is +0.03, with z along the axis of Vzz. These counts move charge from anions to cations, so they compare only between sites with like neighbours, and to about 0.03 electron. A positive imbalance makes Vzz more positive, but uneven p orbitals, which aren't counted, often outweigh it.", "The gradient at Pt1 and Pt2 is what is left of large parts that cancel.", "At Gd, Y, Ga1 and Ga2, a coarser mesh of k-points may change the gradient by up to a quarter, or by 0.04 × 10²¹ V/m² where it is small.", "We haven't compared a gradient at Pt1 and Pt2 with measurement, so the known error doesn't cover it.", "Where the asymmetry is near 1, Vzz's sign and axis say little.", "The remaining notes are on the crystal's structure and ground state.", "The magnetic order is undecided, since the lowest states are too close to rank with confidence."]}, "run_times": {"this_property": ["r²SCAN single point with electric field gradients (16 atoms, 648 k-points, spin-polarised): 5.0 min on 16 vCPUs (Intel Xeon).", "r²SCAN single point with electric field gradients on a coarser k-mesh as a check (16 atoms, 324 k-points, spin-polarised): 2.8 min on 16 vCPUs (Intel Xeon).", "r²SCAN single point (16 atoms, 378 k-points, spin-polarised): 4.0 min on 16 vCPUs (Intel Xeon).", "Together these used 3.2 vCPU-hours."]}}